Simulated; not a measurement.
{"formula": "Rb2CuCrS4", "space_group": "Fddd", "property": "relaxed structure and formation energy", "method": {"name": "r²SCAN+rVV10", "program": "dft"}, "notes": ["A learned potential took the relaxation's first steps, and DFT finished it. No distortion of lower symmetry was looked for, except any that an order of spins or orbitals brings, so the crystal may be unstable against one.", "The hull is built from a list of measured and predicted phases of these elements, in the same method. Most of those were relaxed by a learned potential and then loosely by DFT, which in a few left the potential's cell as it was.", "In our tests the cohesive energies of 22 transition metals missed by 0.4 eV per atom on average, and a compound carries its elements' errors in proportion.", "The states at the Fermi level are averaged over about 0.1 eV.", "The formation energy is relative to bcc Rb, fcc Cu, antiferromagnetic bcc Cr and orthorhombic S₈.", "Without a U, r²SCAN+rVV10 can turn an insulating sulfide or selenide with moments into a metal, as r²SCAN did GaV₄S₈ in our tests, though most such metals had no gap in HSE06 either.", "r²SCAN+rVV10 can give a metal moments that are too large, or that the real one lacks, and can choose the wrong order."], "caution": "Some of these results are doubtful; see the notes after them.", "structure": {"origin_choice": 2, "cell": {"a": 5.429, "b": 13.077, "c": 23.046}, "sites": [["Rb", "16g", 0.125, 0.125, 0.4463], ["Cu", "8a", 0.125, 0.125, 0.125], ["Cr", "8b", 0.125, 0.125, 0.625], ["S", "32h", 0.1064, 0.2803, 0.928]], "relaxed_in": "r²SCAN+rVV10", "before_relaxation": {"source": "a calculated one, made by putting other elements into a structure from the Materials Project or the Crystallography Open Database and relaxing it with the learned potential PET-OMat", "space_group": "Fddd", "origin_choice": 2, "cell": {"a": 5.474, "b": 13.585, "c": 23.823}, "sites": [["Rb", "16g", 0.125, 0.125, 0.4469], ["Cu", "8a", 0.125, 0.125, 0.125], ["Cr", "8b", 0.125, 0.125, 0.625], ["S", "32h", 0.1028, 0.2831, 0.9268]]}}, "values": {"formation_energy_eV_per_atom": -0.988, "energy_above_hull_meV_per_atom": 19, "cohesive_energy_eV_per_atom": 3.72, "band_gap_eV": 0.0, "states_at_fermi_level_per_eV_per_atom": 0.49, "unenhanced_sommerfeld_coefficient_mJ_per_K2_per_mol_of_atoms": 1.15, "density_g_per_cm3": 3.37, "volume_Å3_per_atom": 25.57, "magnetic_order": "ferromagnetic", "kind_of_order_is_decided_in_this_method": false, "net_moment_μB_per_formula_unit": 1.0, "dimensions_of_bonding": 3, "is_polar": false, "nearest_neighbours_Å": {"Cr–S": 2.15, "Cu–S": 2.27, "Rb–S": 3.34}, "neighbours": {"Rb": "8 S at 3.34 to 3.51 Å", "Cu": "4 S at 2.27 Å and 2 Cr at 2.71 Å [CuS₄ tetrahedron, angles 100 to 115°]", "Cr": "4 S at 2.15 Å and 2 Cu at 2.71 Å [CrS₄ tetrahedron]", "S": "1 Cr at 2.15 Å, 1 Cu at 2.27 Å (Cr–S–Cu 76°) and 4 Rb at 3.34 to 3.51 Å"}, "shortest_distances_of_other_pairs_Å": {"Rb–Cu": 3.9, "Rb–Cr": 3.9}, "lowest_mixture_of_other_formulas": [{"formula": "RbCrS2", "space_group": "R-3m", "share_of_atoms": 0.312, "formation_energy_eV_per_atom": -1.242, "structure_is_by_analogy": true}, {"formula": "RbCu2S2", "space_group": "I4/mmm", "share_of_atoms": 0.312, "formation_energy_eV_per_atom": -0.711, "structure_is_by_analogy": true}, {"formula": "Rb2S3", "space_group": "Cmc2_1", "share_of_atoms": 0.234, "formation_energy_eV_per_atom": -0.976, "structure_is_from": "the Materials Project"}, {"formula": "RbCr3S5", "space_group": "C2/m", "share_of_atoms": 0.141, "formation_energy_eV_per_atom": -1.196, "structure_is_from": "the Materials Project"}], "energy_above_that_mixture_meV_per_atom": 19}, "notes_on_the_results": {"notes": ["Through its 4 S, Cu shares edges with 2 Cr. Through its 4 S, Cr shares edges with 2 Cu. That count leaves out Rb.", "Another structure of this formula, one from Alexandria in space group Fddd too but with its atoms arranged differently, lies 10 meV per atom above the crystal.", "The magnetic order is undecided, since the lowest states are too close to rank with confidence."], "on_the_method": {"known_error": "On compounds with a large volume per atom in our tests, it missed measured formation enthalpies by 0.06 eV per atom and volumes by 1.7% on average. Its competing phases and elements may have used any of our builds. Put on one zero, their energies agreed within 0.13 meV per atom in nine of ten, but about one magnetic run in fifty ended in another state."}}, "run_times": {"relaxation_and_ground_state": ["The learned potential PET-OMat, first guess at the structure, which DFT may not use (16 atoms): 7 s on 4 vCPUs (Intel Xeon).", "r²SCAN+rVV10 single point (16 atoms, 20 k-points, spin-polarised): 19 s on 4 vCPUs (Intel Xeon 6975P-C).", "r²SCAN+rVV10 single point, 16 runs: from 12 s (16 atoms, 162 k-points, light settings) to 3.4 min (32 atoms, 160 k-points, spin-polarised) on 16 vCPUs, summing to 14 min.", "r²SCAN+rVV10 single point, 2 runs (spin-polarised): 4 s (16 atoms, 320 k-points) and 7 s (32 atoms, 160 k-points) on one H100 GPU.", "r²SCAN+rVV10 relaxation (16 atoms, 160 k-points, spin-polarised, 6 steps): 6 s on one H100 GPU.", "r²SCAN+rVV10 relaxation (32 atoms, 24 k-points, spin-polarised, 5 steps): 31 s on 16 vCPUs (AMD EPYC).", "r²SCAN+rVV10 single point with band energies (16 atoms, 320 k-points, bands at 130 k-points, spin-polarised): 80 s on 16 vCPUs (AMD EPYC).", "r²SCAN+rVV10 single point with band energies (16 atoms, 320 k-points, bands at 26 k-points, spin-polarised): 1.7 min on 4 vCPUs (Intel Xeon 6975P-C).", "r²SCAN+rVV10 single point with band energies (16 atoms, 320 k-points, bands at 15 k-points, spin-polarised): 4 s on one H100 GPU.", "Together these used 4.4 vCPU-hours and 21 s of an H100."]}}